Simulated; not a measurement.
{"formula": "MoSe2", "space_group": "P-6m2", "property": "lattice thermal conductivity", "of": {"temperature_K": 300}, "method": {"name": "harmonic phonons by finite displacements in r²SCAN+rVV10", "program": "Our DFT code for the forces and phonopy 4.13 for the interpolation, with our own scripts for the force constants and sums", "known_error": "In our tests of r²SCAN, 11 of 136 crystals with a measured structure had an imaginary mode, and in 7 crystals whose lowest mode was at 20i to 73i cm⁻¹, VASP's lay within 9 cm⁻¹ of it."}, "caution": "Some of these results are doubtful; see the notes after them.", "structure": {"cell": {"a": 3.304, "c": 20.25}, "sites": [["Mo", "1a", 0, 0, 0], ["Mo", "2h", "1/3", "2/3", 0.3233], ["Se", "2g", 0, 0, 0.2414], ["Se", "2g", 0, 0, 0.4051], ["Se", "2h", "1/3", "2/3", 0.0819]], "relaxed_in": "r²SCAN+rVV10", "starting_structure": "a calculated one from the Alexandria database"}, "values": {"conductivity_W_per_m_K": null}, "ground_state": {"method": "r²SCAN+rVV10", "program": "our DFT code", "energy_above_hull_meV_per_atom": 8, "magnetic_order": "none"}, "notes_on_the_results": {"notes": ["No conductivity was calculated, since the Boltzmann equation needs every phonon to be real.", "There are imaginary modes at 1 of the 4 wavevectors that were calculated. The lowest calculated mode is 10i cm⁻¹ at A. It has 62% of its kinetic energy on Se and 38% on Mo, and moves the atoms mostly perpendicular to c. So the crystal would probably distort at 0 K, unless zero-point motion prevents it. Heat can make such a structure stable, which harmonic phonons can't show.", "The remaining notes are on the crystal's structure and ground state.", "The crystal lies 8 meV per atom above another structure of this formula, one from the Materials Project in space group R3m.", "At its size, the gap in r²SCAN+rVV10 is typically 20 to 40% too narrow, by our tests, and can be under half the real one."]}, "run_times": {"this_property": ["Our DFT code, r²SCAN+rVV10 single point (9 atoms, 200 k-points): 23 s on 4 vCPUs (AMD EPYC).", "Our DFT code, r²SCAN+rVV10 single point, 33 runs: from 16 s (9 atoms, 200 k-points) to 47 s (18 atoms, 100 k-points) on 16 vCPUs (AMD EPYC), summing to 17 min.", "Our DFT code, r²SCAN DFPT permittivity and Born charges with their ground state (9 atoms, 128 k-points, further k-points of its own for the field's response): 21 s on 16 vCPUs (AMD EPYC).", "phonopy, phonon spectrum and thermal properties from given force constants (9 atoms): 2 s on 4 vCPUs (AMD EPYC).", "phonopy, phonon density of states from given force constants (9 atoms): 2 s on 4 vCPUs (AMD EPYC).", "Together these used 4.6 vCPU-hours."]}}